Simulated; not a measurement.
{"formula": "NaSrVS4", "space_group": "P2_1/m", "property": "effective masses", "method": {"name": "r²SCAN without spin–orbit coupling or phonons, as the bare bands' conductivity masses, averaged over each edge's carriers at 300 K", "program": "The DFT code and BoltzTraP2 26.3.1", "known_error": "In our tests against HSE06 with spin–orbit coupling, r²SCAN's mean masses were 8% off for the electrons of 12 semiconductors and 13% off for the holes of nine, which were mostly too light."}, "notes": ["A carrier's mass is the harmonic mean over directions.", "The distance to the next band is the least at one k-point, among the states within 0.1 eV of the edge.", "Coordinates of k are in the reciprocal axes of the conventional cell.", "The remaining notes are on the crystal's structure and ground state.", "The gap in r²SCAN is typically 20 to 30% too narrow, by our tests."], "structure": {"cell": {"a": 6.572, "b": 6.653, "c": 8.131, "beta": 108.57}, "sites": [["Na", "2e", 0.2169, 0.25, 0.0479], ["Sr", "2e", 0.2708, 0.25, 0.5695], ["V", "2e", 0.7757, 0.25, 0.1956], ["S", "2e", 0.5784, 0.25, 0.3645], ["S", "2e", 0.6009, 0.25, 0.9284], ["S", "4f", 0.0081, 0.0013, 0.7426]], "relaxed_in": "r²SCAN", "starting_structure": "a calculated one from the Alexandria database"}, "values": {"electron_mass_mₑ": 1.4, "electron_masses_by_direction_mₑ": {"along b": 0.89, "at 16° from c": 1.4, "at 16° from the normal to the bc plane": 3.5}, "electron_density_of_states_mass_mₑ": 1.6, "effective_density_of_conduction_states_at_300_K_per_cm3": 5e+19, "conduction_bottom_at": "Γ", "distance_to_the_next_conduction_band_eV": 0.27, "hole_mass_mₑ": 1.3, "hole_masses_by_direction_mₑ": {"along b": 0.61, "at 9° from [101]": 2.0, "at 4° from [10−1]": 7.2}, "hole_density_of_states_mass_mₑ": 2.1, "effective_density_of_valence_states_at_300_K_per_cm3": 7.4e+19, "valence_top_at": "zone-boundary point k = (0.5, 0, −0.5)", "distance_to_the_next_valence_band_eV": 0.22}, "ground_state": {"method": "r²SCAN", "program": "dft", "energy_above_hull_meV_per_atom": 17, "magnetic_order": "none"}, "notes_on_the_results": {"notes": ["The remaining notes are on the crystal's structure and ground state.", "The crystal lies 17 meV per atom above another structure of this formula, one built by analogy with a form of NaBaVS₄, in space group P2_1/c."]}, "run_times": {"this_property": ["r²SCAN single point with band energies, 5 runs (14 atoms, 30 k-points): from 13 s (bands at 270 k-points) to 17 s (bands at 320 k-points) on 16 vCPUs (Intel Xeon), summing to 75 s.", "BoltzTraP2, band interpolation and Boltzmann transport (14 atoms, 6 bands, 550 irreducible k-points): 6 s on 4 vCPUs (AMD EPYC).", "Together these used 20 vCPU-minutes."]}}